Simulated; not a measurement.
{"formula": "Ba3Y2H2O5", "space_group": "Imm2", "property": "relaxed structure and formation energy", "method": {"name": "r²SCAN", "program": "dft", "known_error": "On oxides and halides in our tests, it missed measured formation enthalpies by 0.07 eV per atom and volumes by 1% on average. Its competing phases and elements may have used any of our builds. Put on one zero, their energies agreed within 0.13 meV per atom in nine of ten, but about one magnetic run in fifty ended in another state."}, "notes": ["A learned potential took the relaxation's first steps, and DFT finished it. No distortion of lower symmetry was looked for, except any that an order of spins or orbitals brings, so the crystal may be unstable against one.", "The hull is built from a list of measured and predicted phases of these elements, in the same method. Most of those were relaxed by a learned potential and then loosely by DFT, which in a few left the potential's cell as it was.", "In our tests the cohesive energies of 22 transition metals missed by 0.4 eV per atom on average, and a compound carries its elements' errors in proportion.", "A label such as Ba1 counts that element's sites, in the structure's order.", "The formation energy is relative to bcc Ba, hcp Y (ferromagnetic in r²SCAN, unlike the real metal; the moments lower that metal by about 40 meV per Y atom), O₂ molecules and H₂ molecules.", "Our list of phases has no other structure of this formula, so none was compared.", "The gap in r²SCAN is typically 20 to 30% too narrow, by our tests."], "structure": {"cell": {"a": 4.42, "b": 22.841, "c": 4.407}, "sites": [["Ba", "2a", 0, 0, 0], ["Ba", "4d", 0, 0.1738, 0.0647], ["Y", "4d", 0, 0.4058, 0.0597], ["O", "2b", 0, 0.5, 0.1093], ["O", "4d", 0, 0.1042, 0.5728], ["O", "4d", 0, 0.3927, 0.5632], ["H", "4d", 0, 0.2969, 0.0619]], "relaxed_in": "r²SCAN", "before_relaxation": {"source": "a guess, made by putting other elements into another crystal's structure, and relaxing or resizing it with learned potentials", "space_group": "Imm2", "cell": {"a": 4.413, "b": 22.802, "c": 4.411}, "sites": [["Ba", "2a", 0, 0, 0], ["Ba", "4d", 0, 0.1751, 0.0667], ["Y", "4d", 0, 0.4052, 0.0613], ["O", "2b", 0, 0.5, 0.1106], ["O", "4d", 0, 0.1054, 0.5782], ["O", "4d", 0, 0.3913, 0.5657], ["H", "4d", 0, 0.2969, 0.0666]]}}, "values": {"formation_energy_eV_per_atom": -2.715, "energy_above_hull_meV_per_atom": 4, "cohesive_energy_eV_per_atom": 5.48, "band_gap_eV": 4.06, "gap_is_direct": false, "least_direct_gap_eV": 4.34, "density_g_per_cm3": 5.01, "volume_Å3_per_atom": 18.54, "magnetic_order": "none", "dimensions_of_bonding": 3, "is_polar": true, "nearest_neighbours_Å": {"Y–O": 2.16, "Y–H": 2.49, "Ba–O": 2.68}, "neighbours": {"Ba1": "12 O at 2.80 to 3.48 Å [BaO₁₂ cuboctahedron]", "Ba2": "4 O (2 at 2.68, 1 at 2.69 and 1 at 2.75 Å) and 5 H (1 at 2.81, 2 at 3.18 and 2 at 3.20 Å)", "Y": "5 O at 2.16 to 2.24 Å and 1 H at 2.49 Å [YO₅H octahedron, uneven bonds, angles 82 to 104°]", "O1 and O3": "2 Y at 2.16 to 2.24 Å (165 to 168° apart) and 4 Ba (2 at 2.68 to 2.80 and 2 at 3.31 to 3.48 Å)", "O2": "2 Y at 2.22 Å (168° apart) and 4 Ba (3 at 2.69 to 3.04 and 1 at 3.47 Å)", "H": "1 Y at 2.49 Å and 5 Ba (1 at 2.81, 2 at 3.18 and 2 at 3.20 Å)"}, "shortest_distances_of_other_pairs_Å": {"Ba–Y": 3.6, "Ba–Ba": 3.98}, "lowest_mixture_of_other_formulas": [{"formula": "Ba2YHO3", "space_group": "P4/nmm", "share_of_atoms": 0.583, "formation_energy_eV_per_atom": -2.733, "structure_is_by_analogy": true}, {"formula": "BaY2O4", "space_group": "Pnma", "share_of_atoms": 0.292, "formation_energy_eV_per_atom": -3.585, "structure_is_from": "the Materials Project"}, {"formula": "BaH2", "space_group": "Pnma", "share_of_atoms": 0.125, "formation_energy_eV_per_atom": -0.637, "structure_is_from": "the Materials Project"}], "energy_above_that_mixture_meV_per_atom": 4}, "notes_on_the_results": {"notes": ["Through its 12 O, Ba1 shares faces with 6 Ba and 8 Y, and corners with 12 Ba. Through its 4 O and 5 H, Ba2 shares faces with 5 Ba and 4 Y, edges with 4 Ba, and corners with 8 Ba and 1 Y. Through its 5 O and 1 H, Y shares faces with 8 Ba, and corners with 1 Ba and 5 Y (Y–O–Y 165 to 168°).", "The relaxed crystal is itself among the listed phases, one built by analogy with a form of Ba₃Y₂O₅Cl₂.", "No moments survive from a start with parallel spins.", "The band gap is indirect, from a point near k = (0.08, 0, 0.1) to the zone-boundary point k = (0.5, 0, 0.5). The least direct gap lies at the zone-boundary point k = (0.5, 0, 0.5). Here k is in the reciprocal axes of the conventional cell."]}, "run_times": {"relaxation_and_ground_state": ["The learned potential PET-MAD, first guess at the structure, which DFT may not use (12 atoms): 13 s on 4 vCPUs (AMD EPYC).", "r²SCAN single point, 2 runs (12 atoms): 16 s (35 k-points, spin-polarised) and 24 s (200 k-points) on 4 vCPUs (Intel Xeon).", "r²SCAN relaxation (12 atoms, 35 k-points, 7 steps): 17 s on 4 vCPUs (AMD EPYC).", "r²SCAN single point with band energies, 3 runs (12 atoms, 35 k-points): from 12 s (bands at 20 k-points) to 34 s (bands at 70 k-points) on 4 vCPUs, summing to 59 s.", "Together these used 8.6 vCPU-minutes."]}}